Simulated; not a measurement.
{"conductor": "TiSi2 (C54)", "space_group": "Fddd", "boundary": "(113) twin boundary", "disorientation_deg": 69, "guest": "Ru in place of Ti", "series": ["The resistance that guests add to the (113) twin boundary of TiSi2 (C54)", "The resistance that Ru adds to conductors' grain boundaries"], "method": "Landauer transmission at zero bias between two semi-infinite perfect crystals, from plane-wave PAW DFT in our DFT code, in r²SCAN, PBEsol and LAK (the meta-GGA of Lebeda, Aschebrock and Kümmel), all on one structure. The junction's potential comes from a slab of 128 atoms, with about 15 Å or more of each crystal, k-points that span 38 Å or more, a Gaussian smearing of 0.1 eV and no search for lower electronic states. Each crystal's potential comes from a bulk run of its own. The plane waves fade out smoothly around 450 eV in r²SCAN, 360 eV in PBEsol and 570 eV in LAK. The conductance per area, G, is averaged over the electrons' energies at 300 K, with the atoms at rest, and is summed over 786 inequivalent k-points in r²SCAN, which the program refined. With G₁ and G₂ the perfect crystals' ballistic conductances, the specific resistance is 1/G − (1/G₁ + 1/G₂)/2, a formula that takes the arriving electrons' directions to be randomised. 1 fΩ m² is 10⁻¹⁵ Ω m². Those sizes and methods are of the cell with 2.79 guests per nm². The clean boundary has the same cutoffs, in its own repeat.", "structure_found_by": "The clean boundary is flat, ordered and at 0 K. 7,218 trials on interatomic potentials, ranked by the learned potential PET-MAD, proposed its forms, at the crystal's own composition. r²SCAN relaxed the best in a periodic bicrystal, whose boundaries are about 14 Å apart, and this is the lowest that ended soundly, or the simplest that ties with it. It was then set between two perfect crystals at r²SCAN's lattice, which were held at the offset of that bicrystal's grains, and r²SCAN relaxed the 20 Å between them again, in a slab with about 7 Å or more of each. At 1.4 guests per nm², a learned potential proposed the guest's sites, r²SCAN relaxed 6 of them, and the lowest sound one was taken. Each denser cell starts from that site in a smaller repeat, with no new search, so it needn't be the lowest form at its coverage, and whether it would form wasn't calculated. Every cell was relaxed as a bicrystal with guests at one of its two boundaries, whose grains could part and slide, and then between perfect crystals as the clean one was. The guests are an ordered array, and not a random one. The dilute guest had no moment over 0.1 μB, so no cell has spin.", "tests": "On 15 ordered grain boundaries in 11 conductors, 25 Å of each crystal in the slab changed the resistance by at most 0.5%. Relaxing a region about 10 Å thicker around each of those boundaries changed its resistance by at most 2%. As a second code, SIESTA with TBtrans repeated 200 of our smaller ordered boundaries in PBEsol, on the same structures and by the same formula. Of those, 95 had a guest, and 183 were drawn at random. It gave no result on 2 more. Our DFT code's whole resistance differed from SIESTA's by a median 1.3%, and by at most 20%. In seven null tests, in which the guest was the host's own atom in a shaken supercell, the resistance came within 1.5% of the clean boundary's, and our margin for a real change is twice that. Without the refined run, what the guests add in the main method moved by a median 0.2% of the clean boundary's resistance, and by at most 3%, in 51 cells of 19 cases. A null test at copper's coherent twin was then 3.6% off, so without that run the margin is 7% at a boundary that reflects under a tenth.", "lab_check": "We found no usable measurement of what a known amount of an impurity adds to a boundary's resistance. On elemental metals' clean boundaries this method missed its lab check, as in earlier studies, since real polycrystals resisted up to several times as much.", "the_dilute_site": {"about": "In r²SCAN, PBEsol and RPBE, on r²SCAN's structures, scaled to each method's lattice, at a fixed length and at 0 K. A negative energy favours the boundary over the guest's lowest such site in the bulk. In 20 tests, twice the area moved such an energy by about 0.04 eV on average (3 to 6% of the mean size), and by 0.2 eV at most. The lab check above isn't of these energies.", "sort": "in place of Ti", "distance_from_the_boundary's_plane_A": 1.45, "segregation_energy_eV": {"r²SCAN": -1.14, "PBEsol": -1.0, "RPBE": -1.01}}, "by_coverage": [{"guests_per_nm2": 1.4, "guests'_spacing_along_their_rows_and_between_those_A": [8.3, 8.6], "doubts": ["Some of these results are doubtful; see the notes after them."], "results": {"r²SCAN": {"specific_resistance_fOhm_m2": 1.93, "conductance_per_fOhm_m2": 0.278, "perfect_crystal's_ballistic_conductance_per_fOhm_m2": 0.601, "percent_of_channels_reflected": 53.8, "program's_estimate_of_the_k_sum's_error_in_the_conductance_percent": 0.7}, "PBEsol": {"specific_resistance_fOhm_m2": 1.93, "conductance_per_fOhm_m2": 0.2779, "perfect_crystal's_ballistic_conductance_per_fOhm_m2": 0.601, "percent_of_channels_reflected": 53.7, "program's_estimate_of_the_k_sum's_error_in_the_conductance_percent": 0.7}, "LAK": {"specific_resistance_fOhm_m2": 1.92, "conductance_per_fOhm_m2": 0.2798, "perfect_crystal's_ballistic_conductance_per_fOhm_m2": 0.605, "percent_of_channels_reflected": 53.7, "program's_estimate_of_the_k_sum's_error_in_the_conductance_percent": 0.7}}, "clean_boundary's_specific_resistance_fOhm_m2": {"r²SCAN": 1.67, "PBEsol": 1.66, "LAK": 1.66}, "added_resistance_fOhm_m2": {"r²SCAN": 0.26, "PBEsol": 0.28, "LAK": 0.26}, "added_as_percent_of_the_clean": {"r²SCAN": 16, "PBEsol": 17, "LAK": 16}, "agreement": "All 3 methods with a value have it raise the resistance, by 16% to 17%.", "in_r²SCAN": {"guest's_neighbours_within_1.25_times_its_shortest_bonds_A": {"Si": [2.39, 2.43, 2.44, 2.48, 2.5, 2.56, 2.73, 2.74]}, "widening_over_the_clean_boundary_A": 0.0, "grains'_slide_from_the_start_A": 0.11, "largest_change_in_a_distance_under_3.5_A_from_the_start_A": 0.06, "guest's_Bader_charge_e": -1.02}, "notes_on_the_results": {"doubts": ["In r²SCAN and PBEsol and LAK this cell or the clean one lacks the second, refined self-consistent run, so their difference is less sure."]}}, {"guests_per_nm2": 2.79, "guests'_spacing_along_their_rows_and_between_those_A": [4.8, 7.5], "doubts": ["Some of these results are doubtful; see the notes after them."], "results": {"r²SCAN": {"specific_resistance_fOhm_m2": 2.43, "conductance_per_fOhm_m2": 0.2442, "perfect_crystal's_ballistic_conductance_per_fOhm_m2": 0.6, "percent_of_channels_reflected": 59.3, "program's_estimate_of_the_k_sum's_error_in_the_conductance_percent": 0.7}, "PBEsol": {"specific_resistance_fOhm_m2": 2.4, "conductance_per_fOhm_m2": 0.2459, "perfect_crystal's_ballistic_conductance_per_fOhm_m2": 0.6, "percent_of_channels_reflected": 59.1, "program's_estimate_of_the_k_sum's_error_in_the_conductance_percent": 0.7}, "LAK": {"specific_resistance_fOhm_m2": 2.4, "conductance_per_fOhm_m2": 0.2467, "perfect_crystal's_ballistic_conductance_per_fOhm_m2": 0.604, "percent_of_channels_reflected": 59.2, "program's_estimate_of_the_k_sum's_error_in_the_conductance_percent": 0.7}}, "clean_boundary's_specific_resistance_fOhm_m2": {"r²SCAN": 1.67, "PBEsol": 1.66, "LAK": 1.66}, "added_resistance_fOhm_m2": {"r²SCAN": 0.76, "PBEsol": 0.74, "LAK": 0.74}, "added_as_percent_of_the_clean": {"r²SCAN": 45, "PBEsol": 45, "LAK": 44}, "agreement": "All 3 methods with a value have it raise the resistance, by 44% to 45%.", "in_r²SCAN": {"guest's_neighbours_within_1.25_times_its_shortest_bonds_A": {"Si": [2.36, 2.38, 2.39, 2.47, 2.48, 2.49, 2.73]}, "widening_over_the_clean_boundary_A": 0.02, "grains'_slide_from_the_start_A": 0.44, "largest_change_in_a_distance_under_3.5_A_from_the_start_A": 0.51, "guest's_Bader_charge_e": -1.18}, "notes_on_the_results": {"doubts": ["From its start at the searched site the grains slid by 0.4 Å, and neighbours' distances changed by up to 0.5 Å. So the boundary has changed its form, and the added resistance includes that.", "In r²SCAN and PBEsol and LAK this cell or the clean one lacks the second, refined self-consistent run, so their difference is less sure."]}}], "the_boundary": {"about": "In r²SCAN, for the clean boundary in the periodic bicrystal. A bond joins unlike atoms within 3.47 Å. An atom is disturbed if its neighbours lie, as a root mean square, over a tenth of the shortest bond from their places in either grain.", "lattice_constants_A": [4.779, 8.228, 8.521], "energy_J_m2": 1.369, "excess_volume_A3_per_A2": 0.21, "repeat's_area_A2": 35.8, "the_boundary's_plane_is": "no mirror or glide plane", "disturbed_atoms_per_nm2": 33.5, "net_bonds_missing_per_nm2": 5.6, "shortest_distances_A": {"bicrystal": {"Si–Si": 2.27, "Si–Ti": 2.44, "Ti–Ti": 3.12}, "bulk": {"Si–Si": 2.52, "Si–Ti": 2.55, "Ti–Ti": 3.19}}}, "structure_at_2.79_guests_per_nm2": {"guest's_place_among_the_atoms_between_counted_from_0": 23, "repeat_in_the_plane_A": [[4.7576, 0.0, 0.0], [-1.1574, 7.5218, 0.0]], "lower_crystal": {"fills_the_heights_below_A": 4.006, "vectors_A": [[-4.7576, 0.0, 0.0], [1.1574, -7.5218, 0.0], [-2.3574, 3.4055, 2.3408]], "atoms_A": [["Ti", 4.751, 3.446, 8.98], ["Ti", 5.93, 2.95, 6.054], ["Si", 8.265, 1.901, 2.748], ["Si", 5.952, 3.008, 3.509], ["Si", 8.331, 1.801, 5.264], ["Si", 3.529, 4.1, 6.844]]}, "atoms_between_A": [["Ti", 3.552, 4.157, 4.296], ["Si", 1.129, 0.693, 4.501], ["Si", 1.148, 5.306, 5.086], ["Si", 3.573, 1.8, 5.259], ["Si", 3.596, 6.415, 5.842], ["Ti", 1.174, 2.951, 6.053], ["Ti", 2.355, 0.037, 6.638], ["Si", 3.532, 4.101, 6.845], ["Si", -0.047, 1.19, 7.42], ["Si", 1.225, 5.195, 7.607], ["Si", 2.403, 2.304, 8.187], ["Ti", 3.557, 6.366, 8.375], ["Ti", 0.0, 3.431, 8.986], ["Si", 2.329, 0.002, 9.177], ["Si", 2.363, 4.602, 9.813], ["Si", 0.035, 1.059, 9.959], ["Si", 0.084, 5.68, 10.404], ["Ti", 2.352, 2.231, 10.743], ["Ti", 2.396, 6.84, 11.332], ["Si", -0.036, 3.409, 11.51], ["Si", 1.213, 0.43, 12.248], ["Si", 2.467, 4.509, 12.477], ["Si", 3.734, 1.535, 12.67], ["Ru", -0.043, 5.545, 12.773], ["Ti", 1.128, 2.806, 13.748], ["Si", 3.093, 6.806, 13.941], ["Si", 1.116, 5.313, 14.854], ["Si", 3.387, 1.86, 14.908], ["Si", 1.118, 0.754, 15.415], ["Ti", 3.489, 4.318, 15.478], ["Ti", 2.358, 7.169, 16.286], ["Si", 1.099, 3.108, 16.358], ["Si", -0.028, 6.002, 16.969], ["Si", 3.451, 1.992, 17.294], ["Si", 2.293, 4.877, 17.734], ["Ti", 1.081, 0.863, 17.979], ["Ti", -0.059, 3.762, 18.561], ["Si", 2.354, 7.202, 18.796], ["Si", 2.294, 2.617, 19.382], ["Si", -0.111, 6.109, 19.529], ["Si", -0.135, 1.505, 20.125], ["Ti", 2.287, 4.966, 20.314], ["Ti", 2.27, 0.35, 20.911], ["Si", -0.07, 3.816, 21.11], ["Si", 3.518, 6.719, 21.7], ["Si", 2.249, 2.707, 21.883], ["Si", 1.069, 5.611, 22.457], ["Ti", -0.112, 1.559, 22.661], ["Ti", 3.469, 4.467, 23.25], ["Si", 2.289, 0.408, 23.456], ["Si", 1.107, 3.318, 24.044], ["Si", 3.443, 6.824, 24.213]], "upper_crystal": {"fills_the_heights_above_A": 24.508, "vectors_A": [[4.7576, 0.0, 0.0], [-1.1574, 7.5218, 0.0], [2.3574, -3.4055, 2.3408]], "atoms_A": [["Ti", -1.292, 4.466, 23.249], ["Ti", -2.471, 4.962, 20.323], ["Si", -4.806, 6.012, 17.017], ["Si", -2.493, 4.905, 17.778], ["Si", -4.872, 6.112, 19.533], ["Si", -0.07, 3.813, 21.113]]}}, "run_times": ["r²SCAN relaxation between two leads, in our DFT code (88 atoms): 13 s on one H200.", "r²SCAN relaxation of a bicrystal and its third vector, in our DFT code, 2 runs (144 atoms): 134 to 223 s each on 32 vCPUs (AMD EPYC, AMD EPYC 9755).", "r²SCAN relaxation between two leads, in our DFT code, 2 runs (88 to 176 atoms): 78 to 153 s each on 32 vCPUs (AMD EPYC).", "r²SCAN transmission in our DFT code, 3 runs (128 to 256 atoms): 1,742 to 2,893 s each on 32 vCPUs (AMD EPYC, Intel Xeon).", "PBEsol transmission in our DFT code, 2 runs (128 to 256 atoms): 1,393 to 4,200 s each on 32 vCPUs (Intel Xeon).", "LAK transmission in our DFT code, 3 runs (128 to 256 atoms): 2,206 to 3,454 s each on 32 vCPUs (AMD EPYC, Intel Xeon).", "PBEsol transmission in our DFT code (128 atoms): 96 s on one H100.", "r²SCAN relaxation of a bicrystal and its third vector, in our DFT code, 2 runs (72 atoms): 75 to 81 s each on 16 vCPUs (AMD EPYC, Intel Xeon 6975P-C)."]}